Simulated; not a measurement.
{"step": "COH* → CO* + H*", "face": "Al₃Ti(110)", "about": "Part of a network of reactions for the thermal atomic layer deposition of Al3Ti on itself. The slab was cut from the crystal at rev-vdW-DF2's lattice (a = 3.833, c = 8.610 Å), and is 8.1 Å thick, with its lowest 57% of atoms held and Al outermost. In rev-vdW-DF2 it had the lowest surface energy of 23 endings of 9 low-index faces that aren't polar, each in its smallest cell, at chemical potentials midway between those of the film's equilibria with its two neighbouring solids. In rev-vdW-DF2's tests of this slab with Cl, CO and an adatom, a finer k-mesh than the energies' moved an energy of adsorption by up to 0.03 eV (1.9%), a wider cell (where the site was the same) by 0.007 eV (0.5%), and more held layers by 0.07 eV (4.5%), where the percentages are of those energies' mean size.", "method": "Plane-wave PAW DFT in our DFT code. rev-vdW-DF2 made the structures and vibrations, from starts that learned potentials proposed, and r²SCAN+rVV10, optB88-vdW and RPBE are single points on those structures. optB88-vdW is close kin to rev-vdW-DF2, so their agreement shows little, and RPBE has no dispersion, so it binds large fragments too weakly. A star marks what is adsorbed. Each fragment is alone in its cell on a clean face, where a film that grows is crowded and rough. Energies are electronic, with no zero-point energy unless they say so. The slab is Al66Ti18, with its lowest 48 atoms held, in a cell of 1.40 nm² by 22.5 Å, with a dipole correction. Its k-mesh is 2×2 shifted for structures and 3×3 shifted for energies, which are extrapolated from a Gaussian smearing of 0.2 eV. Each energy had a search for lower electronic states. rev-vdW-DF2's also tested for a magnet, and the other methods have spin only where it found one. Wavenumbers are with the slab held still, so by the reduced mass the stretch of a bond to one of its atoms is too low, by up to about half where that atom is much the lighter. Reactants and products are each at their lowest found, and apart, from runs that aren't among those timed here. Atoms count as bonded within 1.22 times the sum of their covalent radii plus 0.1 Å, and hollows of different stacking aren't told apart.", "search": "The learned potential PET-MAD began 18 scans and 40 guesses with the bonds half made, and refined the lowest, which it also tried at 24 other places. Another learned potential climbed from 32 copies of the lowest tops. DFT tried 4 of the lowest paths, and a lower one may exist. Moves between sites and conformers are taken to be faster than the step. One calculator jumped between all these structures, which is the likely cause of any warning on its trajectory's energy.", "known_errors": ["Against 15 barriers of small molecules on Ru, Rh, Ir and NiAl, derived from measurements (three are those of functionals that match molecular beams, one of them RPBE), the mean absolute error was 0.41 eV (46% of the mean size) in rev-vdW-DF2, 0.50 (55%) in r²SCAN+rVV10, 0.35 (39%) in optB88-vdW and 0.16 (18%) in RPBE. On average rev-vdW-DF2 put the 7 from the gas 0.56 eV (77%) too low, the 5 splittings on the surface 0.29 eV (31%) too low and the 3 recombinations 0.28 eV (22%) too high. In rev-vdW-DF2, 29 differences between them of over 0.2 eV (0.87 on average) were 58% off, and 86% had the right sign. So rev-vdW-DF2 missed our pass mark (0.2 eV and 25%, with differences under 50% off and 85% right in sign). RPBE met it. Trends between faces are barely tested. No measured case had a halogen, a precursor or a large ligand, or was on Mo or a silicide.", "A random 162 steps were searched again on PET-MAD alone, about three times as hard and from another seed. In rev-vdW-DF2 its top was over 0.1 eV lower (about 14% of a typical barrier) in 24, and that much higher in 11. Only 10 of the lower ones were converged saddles that lead to the products, and those were at most 0.5 eV lower.", "As a test of the program alone, VASP made r²SCAN+rVV10 single points on the same structures for 1099 steps of smaller fragments without spin. Its barriers differed from our DFT code's by a mean 0.004 eV (0.6% of their mean size), and by at most 0.03."], "outcome": "The top is a saddle that was converged on DFT's forces, with a negative curvature along its mode. DFT relaxations from its two sides gave the structures before and after it. Those could stop at 0.05 eV/Å, so either may be a shelf and no true minimum.", "top_above_the_reactants_eV": {"rev-vdW-DF2": 0.68, "r²SCAN+rVV10": 0.72, "optB88-vdW": 0.7, "RPBE": 0.83, "range": "0.15 eV, 20% of their mean size (0.04 eV without RPBE)"}, "reaction_energy_eV": {"rev-vdW-DF2": -0.79, "r²SCAN+rVV10": -0.82, "optB88-vdW": -0.78, "RPBE": -0.8, "range": "0.04 eV, 5% of their mean size (0.04 eV without RPBE)", "signs": "agree"}, "rates": {"about": "By transition-state theory, at kT/h over the highest in free energy of the top and the two sides, with no tunnelling, diffusion or count of equivalent paths. Where two fragments meet, a constant is per site, and is to be multiplied by both coverages. The adsorbate's atoms vibrate harmonically on a rigid slab, with imaginary modes and those under 50 cm⁻¹ raised to that, which understates the entropy of what is loosely bound.", "°C": [200, 300, 400], "forward": {"rev-vdW-DF2_zero_point_change_to_the_top_eV": -0.18, "rev-vdW-DF2_prefactor_over_the_top_at_300_°C_per_s": "3.7e+12", "log10_rate_constant_per_s": {"rev-vdW-DF2": [7.2, 8.2, 8.9], "r²SCAN+rVV10": [6.8, 7.9, 8.6], "optB88-vdW": [7.0, 8.0, 8.7], "RPBE": [5.6, 6.9, 7.8], "range": [1.6, 1.3, 1.1], "range_without_RPBE": [0.4, 0.3, 0.3]}}, "backward": {"rev-vdW-DF2_zero_point_change_to_the_top_eV": -0.08, "rev-vdW-DF2_prefactor_over_the_top_at_300_°C_per_s": "1.3e+12", "log10_rate_constant_per_s": {"rev-vdW-DF2": [-2.7, -0.1, 1.8], "r²SCAN+rVV10": [-3.4, -0.6, 1.3], "optB88-vdW": [-2.9, -0.2, 1.6], "RPBE": [-4.4, -1.5, 0.5], "range": [1.7, 1.4, 1.3], "range_without_RPBE": [0.7, 0.5, 0.5]}}}, "in_rev-vdW-DF2": {"apart": {"COH*": "C to 2 Al and 1 Ti", "CO*": "C to 1 Ti", "H*": "H to 2 Al and 1 Ti"}, "along_the_path": {"before": {"eV_against_the_top_on_the_structures_mesh": -0.58, "parting_O2–H3_Å": 0.99, "bonded": "C to 3 Al and 1 Ti; O to 1 Al"}, "top": {"eV_against_the_top_on_the_structures_mesh": 0.0, "parting_O2–H3_Å": 1.35, "bonded": "C to 3 Al and 1 Ti; O to 1 Al; H to 1 Al"}, "after": {"eV_against_the_top_on_the_structures_mesh": -1.32, "parting_O2–H3_Å": 2.68, "bonded": "C to 3 Al and 1 Ti; O to 1 Al; H to 2 Al and 1 Ti"}}, "at_the_top": {"bonds_to_the_slab_Å": {"C1–Ti(s)": [1.99], "C1–Al(s)": [2.14, 2.18, 2.2], "O2–Al(s)": [2.0], "H3–Al(s)": [1.89]}, "own_bonds_Å": {"C1–O2": 1.36}, "bader_charge_e": -2.36, "bader_charges_e": {"C1": -1.08, "O2": -1.14, "H3": -0.15}, "work_function_eV": {"clean": 4.3, "with_it": 4.36}, "d_band_centre_of_the_bonded_atoms_when_clean_eV": 1.23, "largest_move_of_a_slab_atom_Å": 0.25, "wavenumbers_cm-1": "1353i 219 269 334 386 424 717 947 1125", "structure_Å": "C1 0.00 0.00 0.27; O2 0.43 0.68 1.37; H3 1.70 1.08 1.19; Ti(s) -1.32 -0.05 -1.22; Al(s) 1.43 -0.03 -1.33; Al(s) -0.09 2.18 0.16; Al(s) -0.03 -2.19 0.06; Al(s) 2.75 2.15 0.04"}}, "run_times": ["a search for a fragment's poses with the learned potential PET-MAD (87 atoms): 161 s on 16 vCPUs (AMD EPYC).", "a search for a step's saddles with the learned potential PET-MAD (87 atoms): 671 s on 16 vCPUs (AMD EPYC).", "rev-vdW-DF2 search for a saddle and its ends in our DFT code, with the learned potential PET-MAD choosing the steps, 2 runs (87 atoms): 411 to 1,347 s each on 16 vCPUs (Intel Xeon).", "rev-vdW-DF2 relaxation of a slab in our DFT code (84 atoms): 22 s on 16 vCPUs (AMD EPYC).", "rev-vdW-DF2 single point on a slab in our DFT code, with a search for lower electronic states, 3 runs (84 to 87 atoms): 23 to 285 s each on 16 vCPUs (AMD EPYC, Intel Xeon).", "r²SCAN+rVV10 single point on a slab in our DFT code, with a search for lower electronic states, 2 runs (84 to 87 atoms): 110 to 214 s each on 16 vCPUs (AMD EPYC, Intel Xeon).", "optB88-vdW single point on a slab in our DFT code, with a search for lower electronic states, 2 runs (84 to 87 atoms): 33 to 43 s each on 16 vCPUs (AMD EPYC).", "RPBE single point on a slab in our DFT code, with a search for lower electronic states, 2 runs (84 to 87 atoms): 31 to 50 s each on 16 vCPUs (AMD EPYC, Intel Xeon).", "searches for saddles and their ends with a learned potential, and not DFT (87 atoms): 6 s on one shared H100.", "rev-vdW-DF2 force constants of an adsorbate by finite differences in our DFT code (87 atoms): 358 s on 16 vCPUs (Intel Xeon)."]}